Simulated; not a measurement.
{"formula": "MgHf2Mo", "space_group": "P4/mmm", "property": "electric field gradients and quadrupole couplings", "method": {"name": "r²SCAN", "program": "dft", "known_error": "In our tests on 74 crystals, 83 quadrupole couplings of various elements lay typically 10% from the measured ones, and within 25% four times in five, though small ones can be far off."}, "notes": ["The gradients are for atoms at rest. Vzz is the tensor's principal value of largest size. A coupling is the size of eQVzz/h, for the isotope's tabulated quadrupole moment Q (Stone, IAEA, INDC(NDS)-0833, 2021).", "Spin–orbit coupling is left out, which can move the gradients at and beside Hf. In our tests it moved some heavy elements' by next to nothing, and Bi's in Bi₂Se₃ by over half."], "caution": "Some of these results are doubtful; see the notes after them.", "structure": {"cell": {"a": 3.395, "c": 7.028}, "sites": [["Mg", "1a", 0, 0, 0], ["Hf", "2h", 0.5, 0.5, 0.2844], ["Mo", "1b", 0, 0, 0.5]], "relaxed_in": "r²SCAN", "starting_structure": "a calculated one from the Alexandria database"}, "values": {"sites": {"Mg": {"Vzz_1e21_V_per_m2": -0.41, "asymmetry": 0.0, "Vzz_axis": "along c", "isotope": "25Mg", "quadrupole_coupling_size_MHz": 1.98, "highest_NQR_line_MHz": 0.595}, "Hf": {"Vzz_1e21_V_per_m2": 11.8, "asymmetry": 0.0, "isotope": "177Hf", "quadrupole_coupling_size_MHz": 963, "highest_NQR_line_MHz": 206}, "Mo": {"Vzz_1e21_V_per_m2": 8.44, "asymmetry": 0.0, "isotope": "95Mo", "quadrupole_coupling_size_MHz": 4.49, "highest_NQR_line_MHz": 1.35}}}, "ground_state": {"method": "r²SCAN", "program": "dft", "energy_above_hull_meV_per_atom": 51, "magnetic_order": "none"}, "notes_on_the_results": {"notes": ["At Hf and Mo, a coarser mesh of k-points may change the gradient by up to a quarter, or by 0.04 × 10²¹ V/m² where it is small."]}, "run_times": {"this_property": ["r²SCAN single point with electric field gradients (4 atoms, 12,500 k-points): 16 s on 16 vCPUs (AMD EPYC).", "r²SCAN single point with electric field gradients (4 atoms, 4,624 k-points): 28 s on 4 vCPUs (AMD EPYC).", "Together these used 6.1 vCPU-minutes."]}}